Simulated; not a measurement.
{"material": "amorphous Lu₀.₅Sr₀.₅O₀.₉₁N₀.₂₃ on 4H-SiC", "family": "amorphous insulators on GaN and silicon carbide", "design": {"channel": "4H-SiC", "host": "Lu", "guest": "Sr", "share": 0.5, "nitrogen": 0.2}, "what": "one cell of amorphous Lu₀.₅Sr₀.₅O₀.₉₁N₀.₂₃", "formula": "Lu23Sr23N11O41", "method": "Quenched from the melt with the learned potential PET-MAD, which also gave the vibrations, and relaxed with its cell in r²SCAN (our DFT code). The gap with vibrations is from one snapshot, so its difference from the gap at rest is noisy. A gap is at Γ. It passes over one filled level for every 20 anions, and up to as many empty ones that are spread over fewer than ten atoms. The optical permittivity is from r²SCAN in VASP.", "check_against_measurements": {"summary": "Barriers for holes were compared with 18 photoemission values from three groups, mostly of simple oxides on GaN. A change of insulator within one group's values was 0.63 eV off, against 1.03 eV for predicting no change, but among the metal oxides alone it was hardly better than predicting no change. Barriers for electrons failed the same check (1.6 eV off, no better than no change), and oxynitrides, the interface's own dipole and the other properties are unchecked.", "properties": {"barrier for holes": {"bar": "missed, with an error in a change of 0.63 eV, where 0.5 was allowed and predicting no change gives 1.03", "least_change_taken_as_resolved": "0.65 eV"}}, "failed": {"barrier for electrons": "an error in a change of 1.63 eV, against a bar of 0.50 and 1.60 for predicting no change"}}, "known_limit": "Against 12 measured cases on GaN and SiC, ten of this method's conduction edges were within about 0.8 eV, as often high as low. MgO's was about 3 eV too low, and that of an oxide of Al and Ti 1.5 eV too high. So a change in the barrier for electrons between insulators was no better than predicting none.", "caveats": ["By our own rule, a cell is partly crystallised if its cations' strongest Bragg peak is over half a perfect crystal's. Glassy ones have 0.15 to 0.4 of it, and some lie between.", "The hybrid's gaps of these glasses can miss those of real films by about 2 eV either way. Silica's is 9.9 eV against a measured 8.9 (Afanas'ev and Stesmans, 2000), and MgO's barriers on GaN are 2.3 eV for holes and 0.1 for electrons, against a measured 1.2 and 2.8 (Supardan and colleagues, 2019)."], "quench_ps": 13.8, "partly_crystallised": false, "density_g_cm3": 6.414, "optical_permittivity_zz": 3.891, "gap_ev": {"r2scan": 1.458, "hse06": 2.147, "dielectric_dependent_pbe0": 2.901, "dielectric_dependent_pbe0_with_vibrations": 2.838}, "cations": {"Lu": {"anions_around": 5.087, "median_bond_angstrom": 2.21}, "Sr": {"anions_around": 5.13, "median_bond_angstrom": 2.53}}, "largest_force_left_ev_angstrom": 0.039, "structure_from_learned_potential": {"lattice_angstrom": [[12.154, 0.0, 0.0], [0.0, 12.154, 0.0], [0.0, 0.0, 12.154]], "sites_fractional": [["O", 0.0232, 0.4062, 0.8429], ["Sr", 0.516, 0.0634, 0.5875], ["N", 0.3687, 0.3148, 0.2044], ["O", 0.9537, 0.4975, 0.0492], ["Lu", 0.3355, 0.4037, 0.0536], ["Sr", 0.2049, 0.7925, 0.197], ["N", 0.4081, 0.4916, 0.657], ["Lu", 0.0716, 0.5655, 0.9186], ["O", 0.1665, 0.3792, 0.6046], ["O", 0.3402, 0.3199, 0.4567], ["Lu", 0.4466, 0.6759, 0.3945], ["O", 0.0832, 0.8498, 0.5215], ["Sr", 0.7509, 0.2204, 0.5906], ["O", 0.5575, 0.6964, 0.5418], ["N", 0.8801, 0.9193, 0.3783], ["Lu", 0.9222, 0.0956, 0.011], ["Lu", 0.2369, 0.2151, 0.5594], ["Lu", 0.4765, 0.9287, 0.2171], ["N", 0.8231, 0.6702, 0.4799], ["Lu", 0.7486, 0.2469, 0.887], ["O", 0.371, 0.5251, 0.363], ["O", 0.7069, 0.5479, 0.7262], ["Sr", 0.0231, 0.045, 0.4862], ["Lu", 0.508, 0.8588, 0.8856], ["N", 0.1824, 0.4555, 0.003], ["O", 0.5771, 0.612, 0.2933], ["Sr", 0.2669, 0.0144, 0.7288], ["O", 0.8417, 0.3167, 0.7302], ["O", 0.1939, 0.5992, 0.7911], ["Sr", 0.2723, 0.869, 0.4776], ["Sr", 0.5568, 0.677, 0.1006], ["O", 0.314, 0.6796, 0.534], ["Lu", 0.6937, 0.5783, 0.5614], ["N", 0.2105, 0.844, 0.8081], ["N", 0.3761, 0.8158, 0.3079], ["N", 0.426, 0.2962, 0.9477], ["Sr", 0.6913, 0.8334, 0.4626], ["O", 0.0813, 0.1522, 0.9632], ["O", 0.6011, 0.1974, 0.4374], ["Sr", 0.0747, 0.5527, 0.1919], ["Lu", 0.0455, 0.3372, 0.0109], ["Lu", 0.5125, 0.2273, 0.0939], ["Lu", 0.7628, 0.0495, 0.3568], ["O", 0.3674, 0.2087, 0.6961], ["O", 0.8422, 0.2058, 0.4137], ["N", 0.8687, 0.2653, 0.0337], ["Sr", 0.0854, 0.8917, 0.9597], ["O", 0.4272, 0.0867, 0.1673], ["Lu", 0.9615, 0.7721, 0.4263], ["Sr", 0.0853, 0.73, 0.6899], ["O", 0.5135, 0.8692, 0.0616], ["O", 0.8529, 0.1048, 0.8508], ["Sr", 0.9481, 0.239, 0.2483], ["Sr", 0.2583, 0.4061, 0.7832], ["O", 0.7086, 0.0092, 0.5587], ["O", 0.6775, 0.4194, 0.4881], ["O", 0.6182, 0.1457, 0.9695], ["Sr", 0.8171, 0.7298, 0.9524], ["Lu", 0.4822, 0.1737, 0.8311], ["O", 0.3327, 0.0579, 0.5081], ["O", 0.0163, 0.7419, 0.2619], ["O", 0.6175, 0.208, 0.7326], ["Lu", 0.2784, 0.7074, 0.8906], ["O", 0.6767, 0.8581, 0.8879], ["O", 0.9392, 0.6377, 0.8224], ["Sr", 0.5049, 0.3391, 0.5839], ["O", 0.118, 0.2919, 0.1729], ["Lu", 0.7099, 0.32, 0.3527], ["Sr", 0.7295, 0.9888, 0.7594], ["O", 0.7375, 0.6061, 0.0901], ["Sr", 0.0096, 0.2187, 0.7732], ["O", 0.4768, 0.9982, 0.7793], ["O", 0.8503, 0.0704, 0.1969], ["Sr", 0.009, 0.3889, 0.4896], ["Sr", 0.7773, 0.6053, 0.2864], ["N", 0.8937, 0.9057, 0.0345], ["Lu", 0.8491, 0.4775, 0.7998], ["O", 0.4556, 0.5191, 0.0933], ["Sr", 0.2245, 0.1308, 0.1113], ["O", 0.135, 0.4757, 0.3722], ["O", 0.6148, 0.3331, 0.2044], ["O", 0.1147, 0.965, 0.1577], ["O", 0.7288, 0.4206, 0.9186], ["O", 0.6309, 0.9521, 0.289], ["Lu", 0.4295, 0.6609, 0.6658], ["Lu", 0.2834, 0.4937, 0.5152], ["Sr", 0.4276, 0.1702, 0.3517], ["Lu", 0.7962, 0.4326, 0.0841], ["O", 0.1188, 0.2224, 0.4111], ["Lu", 0.4851, 0.455, 0.2502], ["Sr", 0.5536, 0.4997, 0.8555], ["O", 0.8379, 0.4145, 0.2663], ["O", 0.1538, 0.7084, 0.0227], ["Sr", 0.6949, 0.9773, 0.0653], ["Lu", 0.9503, 0.913, 0.2026], ["O", 0.1146, 0.1164, 0.6447], ["Lu", 0.2207, 0.3373, 0.3119], ["N", 0.4548, 0.6949, 0.8472]]}, "structure_after_r2scan": {"lattice_angstrom": [[11.936, -0.217, -0.061], [-0.217, 12.319, 0.093], [-0.061, 0.093, 12.065]], "sites_fractional": [["O", 0.0063, 0.4119, 0.8433], ["Sr", 0.5215, 0.0655, 0.6215], ["N", 0.387, 0.309, 0.2284], ["O", 0.9589, 0.4973, 0.0536], ["Lu", 0.3247, 0.3956, 0.0726], ["Sr", 0.1936, 0.7832, 0.201], ["N", 0.4126, 0.4946, 0.6617], ["Lu", 0.0651, 0.5687, 0.9197], ["O", 0.1631, 0.3622, 0.6178], ["O", 0.3485, 0.3189, 0.473], ["Lu", 0.4293, 0.676, 0.3921], ["O", 0.0801, 0.8513, 0.5164], ["Sr", 0.7626, 0.1862, 0.6043], ["O", 0.5364, 0.7108, 0.5413], ["N", 0.8798, 0.9282, 0.3677], ["Lu", 0.9293, 0.1022, 0.997], ["Lu", 0.2422, 0.2132, 0.5702], ["Lu", 0.4719, 0.9256, 0.2157], ["N", 0.8004, 0.6878, 0.476], ["Lu", 0.7402, 0.2438, 0.8941], ["O", 0.361, 0.5164, 0.3621], ["O", 0.6928, 0.5305, 0.7014], ["Sr", 0.0365, 0.0443, 0.4724], ["Lu", 0.5043, 0.8586, 0.8818], ["N", 0.1947, 0.4648, 0.9792], ["O", 0.562, 0.6351, 0.2866], ["Sr", 0.258, 0.0172, 0.7378], ["O", 0.8733, 0.345, 0.654], ["O", 0.1998, 0.5953, 0.7785], ["Sr", 0.2766, 0.8673, 0.4912], ["Sr", 0.5455, 0.6703, 0.0885], ["O", 0.2921, 0.6693, 0.5365], ["Lu", 0.6656, 0.5895, 0.5443], ["N", 0.2249, 0.8316, 0.801], ["N", 0.3642, 0.82, 0.314], ["N", 0.3945, 0.2675, 0.9771], ["Sr", 0.6773, 0.8513, 0.4651], ["O", 0.0882, 0.1672, 0.9568], ["O", 0.6116, 0.2107, 0.4616], ["Sr", 0.0402, 0.5397, 0.227], ["Lu", 0.0518, 0.345, 0.0058], ["Lu", 0.5099, 0.2283, 0.1135], ["Lu", 0.7774, 0.0558, 0.3272], ["O", 0.3636, 0.2145, 0.7093], ["O", 0.8515, 0.2018, 0.4092], ["N", 0.8724, 0.2648, 0.036], ["Sr", 0.0981, 0.8859, 0.9529], ["O", 0.4246, 0.0833, 0.1813], ["Lu", 0.9479, 0.78, 0.4214], ["Sr", 0.0978, 0.719, 0.6758], ["O", 0.5093, 0.868, 0.0584], ["O", 0.8493, 0.1209, 0.8323], ["Sr", 0.9642, 0.2436, 0.2419], ["Sr", 0.2637, 0.4057, 0.792], ["O", 0.7048, 0.9912, 0.6029], ["O", 0.6403, 0.4571, 0.4265], ["O", 0.6145, 0.155, 0.9829], ["Sr", 0.8157, 0.7199, 0.9519], ["Lu", 0.4743, 0.1785, 0.8481], ["O", 0.3364, 0.0539, 0.5302], ["O", 0.9951, 0.7394, 0.2571], ["O", 0.6165, 0.2306, 0.7465], ["Lu", 0.281, 0.6913, 0.8945], ["O", 0.6775, 0.8593, 0.8847], ["O", 0.9333, 0.6376, 0.8091], ["Sr", 0.5184, 0.3466, 0.5932], ["O", 0.1417, 0.3153, 0.1675], ["Lu", 0.7195, 0.3251, 0.3577], ["Sr", 0.8062, 0.9397, 0.7646], ["O", 0.7308, 0.5976, 0.0862], ["Sr", 0.0162, 0.2392, 0.7569], ["O", 0.4553, 0.0091, 0.8042], ["O", 0.8649, 0.0687, 0.1777], ["Sr", 0.9996, 0.3624, 0.495], ["Sr", 0.7595, 0.6035, 0.2881], ["N", 0.8983, 0.9103, 0.0089], ["Lu", 0.8501, 0.4766, 0.7683], ["O", 0.4639, 0.5, 0.0993], ["Sr", 0.2358, 0.1376, 0.1085], ["O", 0.1321, 0.4687, 0.3915], ["O", 0.6387, 0.3381, 0.2028], ["O", 0.1188, 0.958, 0.1491], ["O", 0.74, 0.4184, 0.9046], ["O", 0.6282, 0.9655, 0.2875], ["Lu", 0.4129, 0.6617, 0.6717], ["Lu", 0.2764, 0.4874, 0.5243], ["Sr", 0.4327, 0.1621, 0.3713], ["Lu", 0.7957, 0.4268, 0.0814], ["O", 0.1342, 0.214, 0.4032], ["Lu", 0.4988, 0.4544, 0.2677], ["Sr", 0.5587, 0.5024, 0.848], ["O", 0.8622, 0.4205, 0.275], ["O", 0.1487, 0.7107, 0.019], ["Sr", 0.6917, 0.9797, 0.0498], ["Lu", 0.9504, 0.9098, 0.1851], ["O", 0.1039, 0.1118, 0.6435], ["Lu", 0.2365, 0.3444, 0.3241], ["N", 0.4608, 0.6881, 0.8554]]}, "run_times": ["r²SCAN and HSE06 on the channel's crystal in our DFT code (8 atoms): 8 s on 16 vCPUs (Intel Xeon).", "melt, quench and vibrations of the glass with PET-MAD, 6 runs (98 atoms): 769 to 1,859 s each on 4 vCPUs (AMD EPYC, Intel Xeon).", "r²SCAN relaxation of the glass in our DFT code, 6 runs (98 atoms): 240 to 735 s each on 16 vCPUs (AMD EPYC).", "levels of the glass in our DFT code, once with HSE06 and twice with dielectric-dependent PBE0, 6 runs (98 atoms): 498 to 1,019 s each on 16 vCPUs (AMD EPYC, Intel Xeon).", "melt and quench of the insulator on the channel with PET-MAD, 10 runs (273 atoms): 699 to 1,386 s each on 16 vCPUs (AMD EPYC, Intel Xeon).", "r²SCAN relaxation of the stack in our DFT code, 10 runs (369 atoms): 348 to 1,067 s each on 16 vCPUs (AMD EPYC, Intel Xeon)."]}